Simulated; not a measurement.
{"formula": "K2TeSe3", "space_group": "P2_1/c", "property": "effective masses", "method": {"name": "r²SCAN+rVV10 without spin–orbit coupling or phonons, as the bare bands' conductivity masses, averaged over each edge's carriers at 300 K", "program": "The DFT code and BoltzTraP2 26.3.1", "known_error": "We have no test on bands as narrow as its holes', whose masses depend strongly on the functional, and whose real carriers often hop as small polarons, while in our tests the electrons' masses of 12 semiconductors were 8% off HSE06's."}, "notes": ["A carrier's mass is the harmonic mean over directions.", "The distance to the next band is the least at one k-point, among the states within 0.1 eV of the edge.", "A density-of-states mass gives the effective density of states at 300 K, and can lie under the conductivity mass where a band isn't parabolic.", "Spin–orbit coupling on its heavy atoms can change the masses markedly.", "Coordinates of k are in the reciprocal axes of the conventional cell.", "The remaining notes are on the crystal's structure and ground state.", "The gap in r²SCAN+rVV10 is typically 20 to 30% too narrow, by our tests."], "values": {"electron_mass_mₑ": 0.98, "electron_masses_by_direction_mₑ": {"at 4° from c": 0.53, "along b": 1.1, "at 4° from the normal to the bc plane": 3.5}, "electron_density_of_states_mass_mₑ": 1.8, "effective_density_of_conduction_states_at_300_K_per_cm3": 6.1e+19, "conduction_bottom_at": "near k = (0.5, 0.44, 0)", "distance_to_the_next_conduction_band_eV": 0.0, "hole_mass_mₑ": 6.7, "hole_masses_by_direction_mₑ": {"at 10° from c": 6.1, "at 10° from the normal to the bc plane": 7.0, "along b": 7.2}, "hole_density_of_states_mass_mₑ": 4.4, "effective_density_of_valence_states_at_300_K_per_cm3": 2.3e+20, "valence_top_at": "Γ", "distance_to_the_next_valence_band_eV": 0.0}, "structure": {"cell": {"a": 10.028, "b": 6.551, "c": 13.052, "beta": 105.22}, "sites": [["K", "4e", 0.0095, 0.2449, 0.1253], ["K", "4e", 0.3349, 0.2371, 0.4508], ["Te", "4e", 0.2868, 0.718, 0.1659], ["Se", "4e", 0.0278, 0.7424, 0.1319], ["Se", "4e", 0.3238, 0.7368, 0.4844], ["Se", "4e", 0.3441, 0.1513, 0.7032]], "relaxed_in": "r²SCAN+rVV10", "starting_structure": "a calculated one from the Materials Project"}, "ground_state": {"method": "r²SCAN+rVV10", "program": "dft", "energy_above_hull_meV_per_atom": 8, "magnetic_order": "none"}, "run_times": {"this_property": ["r²SCAN+rVV10 single point with band energies, 6 runs (24 atoms, 12 k-points): from 25 s (bands at 25 k-points) to 2.1 min (bands at 320 k-points) on 16 vCPUs (AMD EPYC), summing to 7.7 min.", "r²SCAN+rVV10 single point with band energies (24 atoms, 12 k-points, bands at 1 k-point): 24 s on 4 vCPUs (AMD EPYC).", "BoltzTraP2, band interpolation and Boltzmann transport (24 atoms, 18 bands, 487 irreducible k-points): 16 s on 4 vCPUs (AMD EPYC).", "Together these used 2.1 vCPU-hours."]}}